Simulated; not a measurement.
{"formula": "CsYCdTe3", "space_group": "Cmcm", "property": "refractive index and optical absorption", "method": {"name": "r²SCAN+rVV10 by independent particles, moved to HSE06's gap, without excitons, local fields, phonons or spin–orbit coupling", "program": "dft", "known_error": "In our tests on 54 crystals with direct gaps over 1.2 eV, it missed the refractive index measured below the gap by 3% on average, while Abbe numbers were about a quarter too high, and absorption near the edge was often only half the measured."}, "notes": ["If p, d or f levels of Te form a band edge, spin–orbit coupling mixes them, which can brighten a weak or forbidden transition, though not one that parity forbids, and can shrink the spread between polarisations.", "The onsets share the error of HSE06's gap. In our tests on 150 semiconductors to which it gave 1 to 4 eV, HSE06 missed the measured gap by 0.3 eV on average, and was up to about 1 eV too narrow in ionic ones.", "The remaining notes are on the crystal's structure and ground state.", "The gap in r²SCAN+rVV10 is typically 20 to 30% too narrow, by our tests.", "With spin–orbit coupling a gap in r²SCAN+rVV10 is usually too narrow, so it needn't be nearer the real one than the gap without."], "caution": "Some of these results are doubtful; see the notes after them.", "structure": {"cell": {"a": 4.499, "b": 16.714, "c": 11.791}, "sites": [["Cs", "4c", 0, 0.2514, 0.25], ["Y", "4a", 0, 0, 0], ["Cd", "4c", 0, 0.5411, 0.25], ["Te", "4c", 0, 0.9358, 0.25], ["Te", "8f", 0, 0.3751, 0.5455]], "relaxed_in": "r²SCAN+rVV10", "starting_structure": "a calculated one, made by putting other elements into a structure from the Materials Project or the Crystallography Open Database and relaxing it with the learned potential PET-OMat"}, "values": {"refractive_index_at_long_wavelengths": 2.52, "electronic_permittivity": 6.36, "refractive_index_at_589_nm": 2.79, "refractive_index_at_589_nm_by_polarisation": {"along a": 2.87, "along b": 2.63, "along c": 2.87}, "birefringence_at_long_wavelengths": 0.162, "birefringence_at_589_nm": 0.241, "abbe_number": null, "onset_of_direct_absorption_at_1_per_μm_eV": 2.39, "onset_above_band_gap_eV": 0.15, "onset_of_direct_absorption_at_10_per_μm_eV": 2.97, "direct_absorption_at_589_nm_per_μm": 0, "efficiency_of_an_ideal_solar_cell_0.5_μm_thick_by_direct_absorption_percent": 13.1}, "ground_state": {"method": "r²SCAN+rVV10", "program": "dft", "energy_above_hull_meV_per_atom": 0, "magnetic_order": "none"}, "notes_on_the_results": {"notes": ["Every transition is moved up by 0.39 eV, which makes the least direct gap 2.30 eV, as in HSE06. The band gap in HSE06 is 2.24 eV, and without phonons nothing is absorbed between the two.", "The transition across r²SCAN+rVV10's least direct gap, at Γ, is weak: its Kane energy 2|p|²/m is 0.03 eV, as a mean over polarisations (0.09 along a, 0.00 along b and 0.00 along c). The first transition at that point whose mean Kane energy is 1 eV or more lies 0.29 eV higher.", "Some polarisation reaches 1 per μm at 2.36 eV, and at 2.92 eV all of them do, a spread of 0.56 eV. By axis, it is first reached at 2.36 eV along a, 2.60 eV along b and 2.92 eV along c.", "Up to 9 eV, the mean ε₂, smoothed by 0.1 eV, has peaks of 9.9 at 3.8 eV, 8.9 at 4.5 eV and 8.8 at 6.1 eV.", "The mean index rises by 0.2918 from 656 to 486 nm, for an Abbe number of 6.2, which doesn't count, since the crystal absorbs at or near those wavelengths.", "Sunlight (AM1.5G) offers 10.0 mA/cm² above the band gap of 2.24 eV, of which a film 500 nm thick on a mirror, with no reflection at its front, absorbs 7.4 by direct transitions. With only the radiative loss of a perfect absorber with that gap, a film's efficiency would be 13.1%.", "Spin–orbit coupling, which is left out, narrows the least direct gap by 0.27 eV, and may move the onsets by as much. The absorption at 589 nm could then be much stronger."]}, "run_times": {"this_property": ["HSE06 single point with band energies (12 atoms, 24 k-points, bands at 3 k-points): 22 s on 16 vCPUs (AMD EPYC).", "r²SCAN+rVV10 single point with independent-particle optics (12 atoms, 40 k-points, 20-point k-mesh for the optics, 173 bands, k·p interpolation between the k-points): 3.2 min on 4 vCPUs (Intel Xeon).", "r²SCAN+rVV10 single point with independent-particle optics (12 atoms, 40 k-points, 1 k-point for the optics, 36 empty bands): 61 s on 4 vCPUs (Intel Xeon).", "Together these used 23 vCPU-minutes."]}}